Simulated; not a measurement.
{"formula": "Zr4NiN2", "space_group": "Cmcm", "property": "plasma frequency and Fermi velocity", "method": {"name": "r²SCAN", "program": "The DFT code and BoltzTraP2 26.3.1", "known_error": "In our tests on 28 metals, its plasma frequencies missed the measured ones by 13% in the median and were mostly too high, most of all in the magnets Fe and FeSn, at 1.7 and 2.6 times the measured."}, "notes": ["BoltzTraP2 interpolated the bands from 190 irreducible k-points. The sums over the Fermi surface are at 300 K, without spin–orbit coupling. The plasma frequency is Drude's, unscreened. All electrons are taken to have one mean free path λ, which isn't calculated. Correlations that make electrons heavier are left out."], "values": {"plasma_frequency_eV": 3.13, "rms_fermi_velocity_1e5_m_per_s": 3.09, "resistivity_times_mean_free_path_1e-16_ohm_m2": 16.2, "lowest_plasma_frequency_eV": 2.3, "highest_plasma_frequency_eV": 3.87, "resistivity_times_mean_free_path_along_best_axis_1e-16_ohm_m2": 11.0, "resistivity_times_mean_free_path_along_worst_axis_1e-16_ohm_m2": 28.0}, "structure": {"cell": {"a": 3.296, "b": 10.975, "c": 11.65}, "sites": [["Zr", "4a", 0, 0, 0], ["Zr", "4c", 0, 0.4336, 0.25], ["Zr", "8f", 0, 0.2663, 0.6106], ["Ni", "4c", 0, 0.1131, 0.25], ["N", "8f", 0, 0.3659, 0.0604]], "relaxed_in": "r²SCAN", "starting_structure": "a calculated one from the Alexandria database"}, "ground_state": {"method": "r²SCAN", "program": "dft", "energy_above_hull_meV_per_atom": 2, "magnetic_order": "none"}, "notes_on_the_results": {"notes": ["The plasma frequency is 3.87 eV along a, 3.03 along b and 2.30 along c, with a root mean square of 3.13. On their own k-mesh, these sums have 0.59 states per eV and atom at the Fermi level.", "The resistivity times λ is 11.0 × 10⁻¹⁶ Ω m² along a, 17.1 along b and 28.0 along c, with a harmonic mean of 16.2."]}, "run_times": {"this_property": ["r²SCAN single point with band energies, 3 runs (14 atoms, 240 k-points): from 12 s (bands at 90 k-points) to 20 s (bands at 320 k-points) on 16 vCPUs (AMD EPYC), summing to 50 s.", "BoltzTraP2, band interpolation and Boltzmann transport, 2 runs (14 atoms, 8 bands): 3 s (90 irreducible k-points) and 3 s (190 irreducible k-points) on 4 vCPUs (AMD EPYC).", "Together these used 14 vCPU-minutes."]}}